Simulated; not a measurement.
{"formula": "LaPt2Zn5", "space_group": "Immm", "property": "optical response and colour of a metal", "method": {"name": "r²SCAN", "program": "dft", "known_error": "In our tests on 21 metals, its reflectance near 633 nm missed the measured one by 4 percentage points in the median, but by 19 to 28 in copper, TiN and AuAl₂, and in an earlier test by 38 in VN."}, "notes": ["The spectrum is that of independent particles, without local fields or spin–orbit coupling. The free electrons' damping isn't calculated, but taken as 0.1 eV. The transitions between bands are smeared by 0.1 eV, and their lifetimes, which would smooth peaks and dips, are left out.", "A reflectance is a flat surface's at normal incidence, and the colour is that of its mirror reflection in daylight. They and ε are means over polarisations. The film is free-standing and has that mean ε, and the sunlight is AM1.5G. The sphere is far smaller than the wavelength, and a value for a range is a mean over photon energy.", "r²SCAN misplaces the f levels of La, so the transitions from or to them are unreliable.", "The lowest plasmon is taken as the first energy at which ε₁ rises through zero with an ε₂ under 2, or under 5 if that zero is sharp. The strongest peak of energy loss can lie far higher. Over 8 eV ε₁ often grazes zero, so the plasmon can be many eV wide, and another zero could have counted. Its energy hasn't been tested against measurement."], "structure": {"cell": {"a": 4.025, "b": 7.36, "c": 9.733}, "sites": [["La", "2a", 0, 0, 0], ["Pt", "4j", 0.5, 0, 0.2431], ["Zn", "2d", 0.5, 0, 0.5], ["Zn", "8l", 0, 0.1806, 0.3538]], "relaxed_in": "r²SCAN", "starting_structure": "a calculated one from the Alexandria database"}, "values": {"unscreened_plasma_energy_of_free_electrons_eV": 5.13, "least_unscreened_plasma_energy_over_polarisations_eV": 4.18, "polarisation_of_plasmon_and_onset": "along a", "lowest_plasmon_eV": 11.75, "interband_onset_eV": null, "reflectance_percent": {"450 nm": 60, "550 nm": 69, "633 nm": 73, "650 nm": 74}, "permittivity_at_633_nm": {"ε1": -15, "ε2": 16}, "interband_ε2": {"0.5 eV": 84, "0.75 eV": 63, "1 eV": 50, "1.25 eV": 37, "1.5 eV": 30, "2 eV": 15, "3 eV": 7.9, "5 eV": 5.7}, "plasmonic_quality_−ε1/ε2_at_633_nm": 0.94, "colour_CIELAB": {"L*": 86, "a*": -1, "b*": 7, "C*": 7}, "sunlight_absorbed_by_an_opaque_piece_percent": 29, "daylight_through_a_10_nm_film_percent": 28, "width_of_hyperbolic_range_eV": 0.0, "absorption_of_a_small_sphere_in_water_um2_per_um3": {"400 to 700 nm": 22, "700 to 1350 nm": 3.2}, "mean_interband_ε2_from_800_to_2500_nm": 50}, "ground_state": {"method": "r²SCAN", "program": "dft", "energy_above_hull_meV_per_atom": 62, "magnetic_order": "none"}, "notes_on_the_results": {"notes": ["The free electrons' plasma energy is 5.13 eV (5.8 along a, 4.2 along b and 5.3 along c). The plasmon is given for light polarised along a, where the crystal conducts best. That polarisation's ε₁ first rises through zero at 7.06 eV, but with an ε₂ of 4.0 that is too damped to count as a plasmon. With such a loss a zero counts only if its width is under a fifth of its energy, and this one's width is more than that energy. The lowest zero that is sharp, or has little loss, is the plasmon at 11.75 eV.", "For light polarised along a, the ε₂ of the transitions between bands is already over 1 at 0.3 eV, the lowest energy that is looked at, so no onset is given. A clear window, in which it stays under 1 just above the plasmon, is looked for only where the plasmon lies under 5 eV.", "At 633 nm, depending on the polarisation, it reflects 69% along a, 72% along b and 77% along c, a contrast of 7 points by the unrounded values.", "The absorption of a small sphere of it in water has no strong, clear peak between 0.5 and 5 eV, but rises to 90 μm² per μm³ by 5 eV. The sphere's plasmon needs ε₁ near −3.5 and a small ε₂.", "From 3.68 eV to 4.44 eV, ε₁ is negative for one polarisation and positive for another, and that is the widest of several such stretches. But to count as hyperbolic it has to be larger in size than ε₂ in both, and no such range is 0.05 eV wide. Within that stretch it comes nearest at 4.04 eV, where ε is −2.2 + 6.5i along a, −1.7 + 6.8i along b and 1.2 + 7.1i along c."]}, "run_times": {"this_property": ["r²SCAN single point with independent-particle optics (8 atoms, 432 k-points, 216-point k-mesh for the optics, 121 bands, k·p interpolation between the k-points): 80 s on 4 vCPUs (AMD EPYC)."]}}